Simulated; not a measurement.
{"formula": "La6Pd13Zn4", "space_group": "Im-3m", "property": "dilute substitutional solute", "of": {"solute": "Al"}, "method": {"name": "r²SCAN supercell, relaxed in a fixed cell and corrected for its strain", "program": "dft", "known_error": "In pure non-magnetic metals, plain r²SCAN missed 22 measured heats of solution by 0.13 eV on average and up to 0.5, 32 changes of volume by 0.6 Å³ and up to 3.8, with transition metals' the worst, and 18 bindings with a vacancy by 0.07 eV and up to 0.2, and all three heats at saturation were 0.3 to 0.7 eV too high; no compound was checked."}, "notes": ["One atom of Al took the place of one of Zn or Pd or La in a supercell of 69 atoms that repeats every 9.7 Å, and the atoms were relaxed in the fixed cell. Each of four unlike sites was calculated.", "An element's sites are numbered in the order in which the structure lists them."], "structure": {"cell": {"a": 9.713}, "sites": [["La", "12e", 0.3046, 0, 0], ["Pd", "2a", 0, 0, 0], ["Pd", "24h", 0, 0.3286, 0.3286], ["Zn", "8c", 0.25, 0.25, 0.25]], "relaxed_in": "r²SCAN", "starting_structure": "a calculated one from the Materials Project"}, "values": {"replaces": "Zn", "heat_of_solution_from_its_element_eV": -1.11, "chemical_potential_of_the_replaced_atom_for_that_heat_from_its_element_eV": -0.63, "heat_of_solution_at_saturation_eV": -0.06, "change_of_volume_Å3_per_solute_atom": 0.8}, "ground_state": {"method": "r²SCAN", "program": "dft", "energy_above_hull_meV_per_atom": 0, "magnetic_order": "none"}, "notes_on_the_results": {"notes": ["Its heat of solution on Zn is −1.11 eV, counted from fcc Al (space group Fm-3m), so dissolving it gives off heat. That is for the growth of the host that favours the solute most, with a chemical potential, counted from the element at 0 K, of −0.63 eV for Zn, in equilibrium with solid La₄Pd₁₂Zn (structure by analogy) and solid La₃Pd₅ (structure by analogy). The heat would be −0.35 eV on Pd2, 0.15 eV on La and 0.99 eV on Pd1, in the growth that favours each. So those differences needn't be site preferences. The Al prefers the site of Zn to that of Pd2 by 0.95 eV where the host is grown poorest in Zn, the site of Zn to that of Pd2 by 0.61 eV where it is poorest in Pd, and the site of Zn to that of Pd2 by 0.87 eV where it is poorest in La. At saturation the heat on Zn is −0.06 eV, with chemical potentials, counted from the elements at 0 K, of −1.00 eV for Al and −0.58 eV for Zn, in equilibrium with solid La₃Pd₅ (structure by analogy), solid LaPd₅Al₂ (structure by analogy) and solid LaPd₃Al₂ from OQMD. That heat depends on how stable solid La₃Pd₅, solid LaPd₅Al₂ and solid LaPd₃Al₂ really are, for which only a predicted structure was used. With little or no cost even then, it may dissolve far beyond the dilute limit, or form a compound that isn't listed.", "With the Al on Zn, relaxing moves the nearest atoms: 6 Pd by 0.04 Å inwards. The Al stays on the site, and as nearest neighbours has 6 Pd at 2.62 Å. By the cell's stress and the host's bulk modulus, each atom of Al would swell the crystal by 0.8 Å³, or 4% of a mean atom's volume. This state has no moments, and no run started with one on the solute.", "On Pd2 the Al would change the volume by +1.5 Å³, and has 4 Pd at 2.62 Å, 2 Zn at 2.70 Å and 2 La at 3.22 Å. On La it would change the volume by −15.9 Å³, and has 9 Pd at 2.59 to 3.04 Å, 1 La at 3.49 Å and 4 Zn at 3.56 Å. On Pd1 it would change the volume by +8.3 Å³, and has 6 La at 3.05 Å.", "No site between the atoms was calculated. Each cell was relaxed again after the Al had been pushed 0.3 Å off its place, so that no symmetry could hold it. That gained no more than 0.02 eV. A lower form may still have been missed. Zero-point motion and the entropy of vibrations are left out."]}, "run_times": {"this_property": ["Choice of a supercell: 2 s on 16 vCPUs (AMD EPYC).", "r²SCAN single point, 11 runs: from 18 s (23 atoms, 300 k-points) to 3.1 min (69 atoms, 100 k-points) on 16 vCPUs (AMD EPYC), summing to 16 min.", "r²SCAN relaxation in a fixed cell, 12 runs (69 atoms, 16 k-points): from 25 s (5 steps) to 3.1 min (6 steps) on 16 vCPUs (AMD EPYC), summing to 17 min.", "Together these used 8.8 vCPU-hours.", "Its runs, timed or not, include those on the perfect crystal, but not any shared ones behind its elements' energies and its competing phases."]}}